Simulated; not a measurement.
{"formula": "AgPuSnCl6", "space_group": "P-31c", "property": "Bader charges", "method": {"name": "r²SCAN+U (U = 1 eV on Pu), with Bader's analysis of the density", "program": "our DFT code", "known_error": "In our tests on over 100 crystals, our DFT code's and VASP's mean charges of an element differed by 0.01 e in the median, and by about 0.3 e at most, in perchlorates, where our DFT code's match a calculation with all the electrons."}, "notes": ["A Bader charge is not an oxidation state: in a salt it's usually smaller, and in an alloy it also counts how the atoms share the space.", "Our own script averages the atoms' charges, and gives any maximum of the density on a bond between two like atoms of a non-metal or metalloid to those atoms.", "The values leave out spin–orbit coupling.", "The remaining notes are on the crystal's structure and ground state.", "r²SCAN+U can choose the wrong magnetic order, or give one to a crystal that really has none."], "caution": "The crystal's structure or ground state is in some doubt; see the notes after the results.", "structure": {"cell": {"a": 6.873, "c": 12.689}, "sites": [["Ag", "2c", "1/3", "2/3", 0.25], ["Pu", "2d", "2/3", "1/3", 0.25], ["Sn", "2b", 0, 0, 0], ["Cl", "12i", 0.0011, 0.3422, 0.6272]], "relaxed_in": "r²SCAN+U (U = 1 eV on Pu)", "starting_structure": "a calculated one from the Alexandria database"}, "values": {"mean_charges_e": {"Ag": 0.63, "Pu": 2.07, "Sn": 1.4, "Cl": -0.68}, "mean_basin_volumes_Å3": {"Ag": 19.5, "Pu": 20.5, "Sn": 22.7, "Cl": 32.3}}, "ground_state": {"method": "r²SCAN+U", "program": "our DFT code", "energy_above_hull_meV_per_atom": 41, "magnetic_order": "ferromagnetic", "kind_of_order_is_decided_in_this_method": false}, "notes_on_the_results": {"notes": ["The remaining notes are on the crystal's structure and ground state.", "The ground state's moments on plutonium are the spins alone, without the orbital moments that spin–orbit coupling brings. The real moments on plutonium, and their order, may be quite different, or they may vanish.", "The magnetic order is undecided, since the lowest states are too close to rank with confidence.", "The gap depends on the order: in r²SCAN+U and on the same k-points, another state, with opposed spins and no net moment, has a gap that is 0.12 eV wider.", "An order of the f orbitals strains the crystal by up to 0.5%, which is averaged out in the structure that is given."]}, "run_times": {"this_property": ["Our DFT code, r²SCAN+U single point with Bader charges (18 atoms, 75 k-points, spin-polarised): 78 s on 16 vCPUs (Intel Xeon)."]}}